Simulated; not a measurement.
{"formula": "Y2AuSi", "space_group": "P2_1/m", "property": "optical response and colour of a metal", "method": {"name": "r²SCAN", "program": "dft", "known_error": "In our tests on 21 metals, its reflectance near 633 nm missed the measured one by 4 percentage points in the median, but by 19 to 28 in copper, TiN and AuAl₂, and in an earlier test by 38 in VN."}, "notes": ["The spectrum is that of independent particles, without local fields or spin–orbit coupling. The free electrons' damping isn't calculated, but taken as 0.1 eV. The transitions between bands are smeared by 0.1 eV, and their lifetimes, which would smooth peaks and dips, are left out.", "A reflectance is a flat surface's at normal incidence, and the colour is that of its mirror reflection in daylight. They and ε are means over polarisations. The film is free-standing and has that mean ε, and the sunlight is AM1.5G. The sphere is far smaller than the wavelength, and a value for a range is a mean over photon energy.", "r²SCAN puts the filled d bands of Au too high, so any transitions from them begin too low, in a true metal by some tenths of an eV.", "The lowest plasmon is taken as the first energy at which ε₁ rises through zero with an ε₂ under 2, or under 5 if that zero is sharp. The strongest peak of energy loss can lie far higher. Over 8 eV ε₁ often grazes zero, so the plasmon can be many eV wide, and another zero could have counted. Its energy hasn't been tested against measurement."], "structure": {"cell": {"a": 5.807, "b": 4.232, "c": 8.125, "beta": 110.52}, "sites": [["Y", "2e", 0.217, 0.25, 0.4272], ["Y", "2e", 0.2206, 0.25, 0.9307], ["Au", "2e", 0.6602, 0.25, 0.7898], ["Si", "2e", 0.6588, 0.25, 0.2898]], "relaxed_in": "r²SCAN", "starting_structure": "a calculated one from the Alexandria database"}, "values": {"unscreened_plasma_energy_of_free_electrons_eV": 2.99, "least_unscreened_plasma_energy_over_polarisations_eV": 1.94, "polarisation_of_plasmon_and_onset": "in the direction in which the crystal conducts best", "lowest_plasmon_eV": 13.76, "interband_onset_eV": null, "reflectance_percent": {"450 nm": 43, "550 nm": 48, "633 nm": 49, "650 nm": 48}, "permittivity_at_633_nm": {"ε1": 1.8, "ε2": 16}, "interband_ε2": {"0.5 eV": 36, "0.75 eV": 16, "1 eV": 17, "1.25 eV": 17, "1.5 eV": 22, "2 eV": 16, "3 eV": 8.0, "5 eV": 8.6}, "colour_CIELAB": {"L*": 74, "a*": 0, "b*": 6, "C*": 6}, "sunlight_absorbed_by_an_opaque_piece_percent": 50, "daylight_through_a_10_nm_film_percent": 32, "width_of_hyperbolic_range_eV": 0.0, "absorption_of_a_small_sphere_in_water_um2_per_um3": {"400 to 700 nm": 21, "700 to 1350 nm": 6.8}, "mean_interband_ε2_from_800_to_2500_nm": 19}, "ground_state": {"method": "r²SCAN", "program": "dft", "energy_above_hull_meV_per_atom": 43, "magnetic_order": "none"}, "notes_on_the_results": {"notes": ["The free electrons' plasma energy is 2.99 eV (4.2 at 8° from c, 2.3 nearly perpendicular to the bc plane and 1.9 along b). The plasmon is given for light polarised in the direction in which the crystal conducts best. That polarisation's ε₁ first rises through zero at 1.25 eV, but with an ε₂ of 11 that is too damped to count as a plasmon. The lowest zero that is sharp, or has little loss, is the plasmon at 13.76 eV.", "Up to 8 eV, the mean ε₂ of the transitions between bands has local peaks of 22 at 1.5 eV and 9.9 at 5.4 eV. For light polarised in the direction in which the crystal conducts best, the ε₂ of the transitions between bands is already over 1 at 0.3 eV, the lowest energy that is looked at, so no onset is given. A clear window, in which it stays under 1 just above the plasmon, is looked for only where the plasmon lies under 5 eV.", "At 633 nm, by axis, ε is −3.2 + 18i along b, 1.6 + 12i at 10° from c and 7.1 + 18i nearly perpendicular to the bc plane. Depending on the polarisation, the reflectance runs from 43 to 56%, a contrast of 13 points.", "The absorption of a small sphere of it in water has no strong, clear peak between 0.5 and 5 eV. The sphere's plasmon needs ε₁ near −3.5 and a small ε₂.", "From 1.66 eV to 2.99 eV, ε₁ is negative for one polarisation and positive for another, and that is the widest of several such stretches. But to count as hyperbolic it has to be larger in size than ε₂ in both, and no such range is 0.05 eV wide. Within that stretch it comes nearest at 2.40 eV, where ε is −3.5 + 14i nearly perpendicular to the bc plane and 3.1 + 9.4i at 9° from c."]}, "run_times": {"this_property": ["r²SCAN single point with independent-particle optics (8 atoms, 324 k-points, 121 bands, k·p interpolation between the k-points): 2.3 min on 4 vCPUs (Intel Xeon)."]}}